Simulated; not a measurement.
{"formula": "BaRh2Ge4S6", "space_group": "Pbca", "property": "phonon spectrum", "method": {"name": "harmonic phonons by finite displacements in r²SCAN", "program": "The DFT code for the forces and phonopy 4.13 for the interpolation, with our own scripts for the force constants and sums", "known_error": "In our tests of r²SCAN on insulators without moments, the highest optical frequency at Γ, without any longitudinal shift, was typically 1.3% from the measured one (91 crystals) and the entropy at 298 K 1.2% (62), with nine in ten within about 6 and 4%, but one soft polar mode was 30% too low."}, "notes": ["The force constants are from frozen waves at 8 distinct wavevectors, on a superlattice that is at least 11 Å across.", "The LO–TO splitting is from Born charges and ε∞ found by perturbation theory with r²SCAN.", "The sums over the modes are given whether or not the crystal survives to each temperature, and leave out anharmonicity and thermal expansion.", "An instability between the calculated wavevectors could be missed, as could a weak one to a uniform strain.", "The Debye temperature is that of a Debye spectrum with the same mean frequency, and can lie far from the usual one, which rests on the sound waves.", "The dispersion's lines are in the reciprocal axes of the conventional cell, and run from Γ up to the wave that doubles the primitive cell. A point with * is interpolated, which is least sure for the lowest branches, and can make a real mode imaginary. At ζ = 0 the longitudinal modes have their shift for that direction. Only the lowest and the highest modes are listed, and … stands for the rest.", "Wavevectors q are in the reciprocal axes of the conventional cell.", "The remaining notes are on the crystal's structure and ground state.", "The gap in r²SCAN is typically 20 to 30% too narrow, by our tests."], "values": {"has_imaginary_modes": false, "highest_frequency_cm-1": 414, "optical_frequencies_at_gamma_cm-1": [23, 24, 38, 39, 50, 54, 55, 61, 63, 64, 65, 70, 71, 78, 86, 86, 87, 87, 98, 106, 107, 113, 114, 115, 115, 115, 117, 118, 119, 124, 125, 126, 127, 130, 130, 132, 132, 134, 135, 139, 141, 146, 148, 150, 153, 155, 157, 161, 164, 170, 170, 170, 171, 171, 172, 173, 173, 176, 176, 177, 178, 178, 179, 179, 180, 184, 185, 188, 189, 192, 194, 194, 196, 221, 221, 226, 226, 226, 226, 229, 229, 232, 232, 232, 233, 235, 235, 236, 236, 247, 250, 250, 251, 252, 254, 254, 255, 256, 256, 269, 269, 277, 278, 278, 278, 279, 279, 280, 280, 283, 283, 283, 283, 287, 289, 289, 291, 295, 296, 297, 298, 298, 299, 303, 304, 304, 306, 307, 311, 324, 325, 325, 325, 327, 332, 334, 336, 360, 360, 372, 372, 372, 373, 374, 374, 380, 380, 383, 393, 393, 407, 413, 414], "frequencies_at_zone_boundary_cm-1": {"q = (0, 1/2, 0)": [14, 14, 15, 15, 33, 33, 45, 45, 47, 47, 61, 61, 68, 68, 68, 68, 86, 86, 87, 87, 95, 95, 107, 107, 114, 114, 115, 115, 116, 116, 118, 118, 124, 124, 127, 127, 131, 131, 132, 132, 137, 137, 139, 139, 149, 149, 153, 153, 156, 156, 162, 162, 170, 170, 171, 171, 172, 172, 173, 173, 177, 177, 177, 177, 179, 179, 180, 180, 184, 184, 189, 189, 194, 194, 195, 195, 221, 221, 226, 226, 226, 226, 229, 229, 232, 232, 232, 232, 236, 236, 236, 236, 248, 248, 252, 252, 254, 254, 254, 254, 256, 256, 269, 269, 278, 278, 278, 278, 279, 279, 280, 280, 283, 283, 283, 283, 288, 288, 290, 290, 296, 296, 298, 298, 298, 298, 304, 304, 306, 306, 310, 310, 324, 324, 325, 325, 333, 333, 335, 335, 360, 360, 372, 372, 373, 373, 374, 374, 380, 380, 393, 393, 407, 407, 414, 414], "q = (1/2, 0, 1/2)": [60, 60, 60, 60, 66, 66, 66, 66, 97, 97, 97, 97, 100, 100, 100, 100, 105, 105, 105, 105, 107, 107, 107, 107, 110, 110, 110, 110, 130, 130, 130, 130, 136, 136, 136, 136, 141, 141, 141, 141, 149, 149, 149, 149, 152, 152, 152, 152, 153, 153, 153, 153, 162, 162, 162, 162, 163, 163, 163, 163, 172, 172, 172, 172, 173, 173, 173, 173, 178, 178, 178, 178, 189, 189, 189, 189, 226, 226, 226, 226, 228, 228, 228, 228, 236, 236, 236, 236, 238, 238, 238, 238, 247, 247, 247, 247, 248, 248, 248, 248, 272, 272, 272, 272, 273, 273, 273, 273, 283, 283, 283, 283, 285, 285, 285, 285, 299, 299, 299, 299, 300, 300, 300, 300, 309, 309, 309, 309, 310, 310, 310, 310, 330, 330, 330, 330, 331, 331, 331, 331, 373, 373, 373, 373, 374, 374, 374, 374, 385, 385, 385, 385, 393, 393, 393, 393], "q = (1/2, 1/2, 1/2)": [60, 60, 60, 60, 66, 66, 66, 66, 97, 97, 97, 97, 100, 100, 100, 100, 104, 104, 104, 104, 109, 109, 109, 109, 109, 109, 109, 109, 130, 130, 130, 130, 136, 136, 136, 136, 141, 141, 141, 141, 148, 148, 148, 148, 152, 152, 152, 152, 153, 153, 153, 153, 162, 162, 162, 162, 163, 163, 163, 163, 172, 172, 172, 172, 172, 172, 172, 172, 178, 178, 178, 178, 189, 189, 189, 189, 225, 225, 225, 225, 229, 229, 229, 229, 235, 235, 235, 235, 238, 238, 238, 238, 247, 247, 247, 247, 248, 248, 248, 248, 272, 272, 272, 272, 273, 273, 273, 273, 283, 283, 283, 283, 285, 285, 285, 285, 299, 299, 299, 299, 300, 300, 300, 300, 309, 309, 309, 309, 310, 310, 310, 310, 330, 330, 330, 330, 331, 331, 331, 331, 373, 373, 373, 373, 374, 374, 374, 374, 385, 385, 385, 385, 393, 393, 393, 393], "q = (0, 0, 1/2)": [62, 62, 65, 65, 67, 67, 67, 67, 78, 78, 80, 80, 81, 81, 83, 83, 85, 85, 88, 88, 96, 96, 97, 97, 113, 113, 117, 117, 126, 126, 126, 126, 129, 129, 132, 132, 137, 137, 141, 141, 143, 143, 144, 144, 151, 151, 152, 152, 158, 158, 160, 160, 164, 164, 165, 165, 168, 168, 168, 168, 174, 174, 175, 175, 177, 177, 177, 177, 184, 184, 184, 184, 185, 185, 185, 185, 218, 218, 218, 218, 225, 225, 226, 226, 230, 230, 231, 231, 241, 241, 241, 241, 250, 250, 250, 250, 255, 255, 256, 256, 268, 268, 268, 268, 272, 272, 272, 272, 278, 278, 278, 278, 287, 287, 287, 287, 296, 296, 296, 296, 296, 296, 297, 297, 304, 304, 304, 304, 314, 314, 315, 315, 325, 325, 326, 326, 330, 330, 331, 331, 366, 366, 366, 366, 373, 373, 374, 374, 383, 383, 384, 384, 397, 397, 397, 397], "q = (1/2, 0, 0)": [62, 62, 65, 65, 68, 68, 68, 68, 79, 79, 83, 83, 83, 83, 88, 88, 88, 88, 91, 91, 92, 92, 97, 97, 110, 110, 112, 112, 122, 122, 125, 125, 126, 126, 130, 130, 135, 135, 141, 141, 147, 147, 150, 150, 155, 155, 156, 156, 156, 156, 158, 158, 165, 165, 165, 165, 168, 168, 169, 169, 178, 178, 180, 180, 180, 180, 180, 180, 183, 183, 184, 184, 186, 186, 187, 187, 219, 219, 220, 220, 224, 224, 226, 226, 230, 230, 235, 235, 235, 235, 239, 239, 250, 250, 250, 250, 250, 250, 250, 250, 273, 273, 274, 274, 280, 280, 281, 281, 284, 284, 286, 286, 287, 287, 288, 288, 294, 294, 294, 294, 295, 295, 295, 295, 301, 301, 302, 302, 306, 306, 307, 307, 324, 324, 326, 326, 327, 327, 328, 328, 365, 365, 366, 366, 374, 374, 375, 375, 383, 383, 383, 383, 397, 397, 397, 397], "q = (1/2, 1/2, 0)": [64, 64, 64, 64, 68, 68, 68, 68, 81, 81, 81, 81, 85, 85, 85, 85, 90, 90, 90, 90, 95, 95, 95, 95, 111, 111, 111, 111, 123, 123, 123, 123, 129, 129, 129, 129, 138, 138, 138, 138, 149, 149, 149, 149, 155, 155, 155, 155, 157, 157, 157, 157, 165, 165, 165, 165, 169, 169, 169, 169, 179, 179, 179, 179, 180, 180, 180, 180, 183, 183, 183, 183, 187, 187, 187, 187, 219, 219, 219, 219, 225, 225, 225, 225, 232, 232, 232, 232, 238, 238, 238, 238, 250, 250, 250, 250, 250, 250, 250, 250, 274, 274, 274, 274, 281, 281, 281, 281, 285, 285, 285, 285, 288, 288, 288, 288, 294, 294, 294, 294, 295, 295, 295, 295, 302, 302, 302, 302, 307, 307, 307, 307, 325, 325, 325, 325, 328, 328, 328, 328, 366, 366, 366, 366, 374, 374, 374, 374, 383, 383, 383, 383, 397, 397, 397, 397], "q = (0, 1/2, 1/2)": [64, 64, 64, 64, 66, 66, 66, 66, 79, 79, 79, 79, 82, 82, 82, 82, 87, 87, 87, 87, 97, 97, 97, 97, 114, 114, 114, 114, 126, 126, 126, 126, 131, 131, 131, 131, 139, 139, 139, 139, 143, 143, 143, 143, 152, 152, 152, 152, 159, 159, 159, 159, 164, 164, 164, 164, 168, 168, 168, 168, 175, 175, 175, 175, 177, 177, 177, 177, 184, 184, 184, 184, 185, 185, 185, 185, 218, 218, 218, 218, 226, 226, 226, 226, 231, 231, 231, 231, 241, 241, 241, 241, 250, 250, 250, 250, 255, 255, 255, 255, 268, 268, 268, 268, 272, 272, 272, 272, 278, 278, 278, 278, 287, 287, 287, 287, 296, 296, 296, 296, 297, 297, 297, 297, 304, 304, 304, 304, 314, 314, 314, 314, 325, 325, 325, 325, 330, 330, 330, 330, 366, 366, 366, 366, 374, 374, 374, 374, 384, 384, 384, 384, 397, 397, 397, 397]}, "dispersion_cm-1": {"(ζ, 0, 0)": {"ζ = 0": [0, 0, 0, 23, 24, 38, 39, 50, 54, 55, 61, 63, 64, 65, 70, 71, 78, "…", 393, 393, 407, 413, 414], "ζ = 1/4*": [38, 40, 47, 49, 57, 59, 62, 62, 65, 69, 70, 73, 77, 81, 81, "…", 389, 394, 394, 404, 406], "ζ = 1/2": [62, 62, 65, 65, 68, 68, 68, 68, 79, 79, 83, 83, 83, 83, 88, 88, 88, 88, 91, 91, 92, 92, 97, 97, 110, 110, 112, 112, 122, 122, "…", 374, 374, 375, 375, 383, 383, 383, 383, 397, 397, 397, 397]}, "(0, ζ, 0)": {"ζ = 0": [0, 0, 0, 23, 24, 38, 39, 50, 54, 55, 61, 63, 64, 65, 71, 71, 78, "…", 393, 407, 407, 413, 414], "ζ = 1/4*": [7, 8, 17, 20, 21, 40, 42, 48, 48, 52, 61, 62, 66, 66, 70, "…", 393, 407, 407, 414, 414], "ζ = 1/2": [14, 14, 15, 15, 33, 33, 45, 45, 47, 47, 61, 61, 68, 68, 69, 69, 86, 86, 87, 87, 95, 95, 107, 107, 114, 114, 115, 115, 116, 116, "…", 374, 374, 380, 380, 393, 393, 407, 407, 414, 414]}, "(0, 0, ζ)": {"ζ = 0": [0, 0, 0, 23, 24, 38, 39, 51, 54, 55, 61, 64, 64, 65, 70, 71, 78, "…", 393, 393, 407, 413, 414], "ζ = 1/4*": [38, 38, 47, 49, 54, 60, 62, 63, 65, 67, 70, 73, 75, 77, 79, 83, "…", 390, 394, 394, 405, 406], "ζ = 1/2": [62, 62, 65, 65, 67, 67, 67, 67, 78, 78, 80, 80, 81, 81, 83, 83, 85, 85, 88, 88, 96, 96, 97, 97, 113, 113, 117, 117, 126, 126, 126, 126, "…", 374, 374, 383, 383, 384, 384, 397, 397, 397, 397]}}, "density_of_states": {"bin_width_cm-1": 25, "percent_of_modes": [0, 1, 6, 7, 7, 9, 11, 9, 3, 10, 6, 12, 5, 5, 5, 5, 1]}, "mean_frequency_cm-1": 216, "mean_frequency_by_element_cm-1": {"Ba": 79, "Rh": 199, "Ge": 194, "S": 258}, "debye_temperature_of_the_mean_frequency_K": 413, "widest_gap_cm-1": 24, "branch_groups": [{"branches": 76, "range_cm-1": [0, 196], "kinetic_energy_percent": {"Ge": 39, "S": 30, "Ba": 16, "Rh": 15}}, {"branches": 64, "range_cm-1": [215, 336], "kinetic_energy_percent": {"S": 57, "Ge": 23, "Rh": 19}}, {"branches": 16, "range_cm-1": [360, 414], "kinetic_energy_percent": {"S": 76, "Ge": 23}}], "zero_point_energy_meV_per_atom": 40.1, "vibrational_free_energy_meV_per_atom": {"50 K": 40, "100 K": 37, "200 K": 22, "298 K": -2, "600 K": -119, "1000 K": -332}, "vibrational_entropy_J_per_K_mol_atoms": {"50 K": 2.2, "100 K": 8.1, "200 K": 19.7, "298 K": 28.2, "600 K": 44.7, "1000 K": 57.2}, "isochoric_heat_capacity_J_per_K_mol_atoms": {"50 K": 4.9, "100 K": 12.6, "200 K": 20.1, "298 K": 22.5, "600 K": 24.3, "1000 K": 24.7}, "isochoric_specific_heat_at_298_K_J_per_g_K": 0.354, "mean_on_site_force_constant_N_per_m": {"Ba": 56, "Rh": 268, "Ge": 195, "S": 140}, "rms_displacement_along_one_axis_at_298_K_Å": {"Ba": 0.103, "Rh": 0.06, "Ge": 0.075, "S": 0.082}, "rms_displacement_along_one_axis_at_0_K_Å": {"Ba": 0.041, "Rh": 0.031, "Ge": 0.039, "S": 0.049}, "rms_displacement_by_axis_at_298_K_Å": {"Ba": {"a": 0.1, "b": 0.108, "c": 0.103}, "Rh": {"a": 0.06, "b": 0.06, "c": 0.061}, "Ge": {"a": 0.077, "b": 0.072, "c": 0.076}, "S": {"a": 0.085, "b": 0.074, "c": 0.087}}}, "structure": {"cell": {"a": 5.93, "b": 29.333, "c": 5.989}, "sites": [["Ba", "4a", 0, 0, 0], ["Rh", "8c", 0.0126, 0.2005, 0.4953], ["Ge", "8c", 0.0815, 0.6234, 0.9187], ["Ge", "8c", 0.1101, 0.6841, 0.3799], ["S", "8c", 0.0041, 0.5516, 0.0044], ["S", "8c", 0.0119, 0.1135, 0.9625], ["S", "8c", 0.1258, 0.2233, 0.8813]], "relaxed_in": "r²SCAN", "starting_structure": "a measured one from the Crystallography Open Database"}, "ground_state": {"method": "r²SCAN", "program": "dft", "energy_above_hull_meV_per_atom": 13, "magnetic_order": "none"}, "notes_on_the_results": {"notes": ["The optical frequencies at Γ are without the shift of the longitudinal modes, which takes none above the highest.", "The zone's boundary is listed only where a wave doubles the cell. The softest mode there has 37% of its kinetic energy on Ge, 27% on Rh, 23% on S and 13% on Ba, and moves the atoms mostly along c."]}, "run_times": {"this_property": ["r²SCAN single point, 184 runs: from 52 s (52 atoms, 64 k-points) to 8.4 min (104 atoms, 32 k-points) on 16 vCPUs, summing to 8.8 h.", "r²SCAN DFPT permittivity and Born charges with their ground state (52 atoms, 25 k-points, further k-points of its own for the field's response): 4.6 min on 16 vCPUs (AMD EPYC).", "phonopy, phonon spectrum and thermal properties from given force constants (52 atoms): 11 s on 4 vCPUs (AMD EPYC).", "phonopy, phonon density of states from given force constants (52 atoms): 4 s on 4 vCPUs (AMD EPYC).", "phonopy, phonon dispersion from given force constants (52 atoms): 2 s on 4 vCPUs (AMD EPYC).", "Together these used 142 vCPU-hours."]}}